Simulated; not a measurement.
{"formula": "Rb2H2P2O6·2H2O", "space_group": "P2_1/c", "property": "a calculation that gave no result", "of": {"calculation": "Bader's analysis"}, "method": {"name": "Bader's analysis, for the crystal as relaxed in r²SCAN", "program": "dft"}, "notes": ["The remaining notes are on the crystal's structure and ground state.", "The gap in r²SCAN is typically 20 to 30% too narrow, by our tests."], "structure": {"cell": {"a": 14.807, "b": 9.102, "c": 6.838, "beta": 98.93}, "sites": [["Rb", "4e", 0.1331, 0.1545, 0.1161], ["Rb", "4e", 0.3192, 0.6155, 0.9111], ["H", "4e", 0.0754, 0.6856, 0.7917], ["H", "4e", 0.2056, 0.5568, 0.373], ["H", "4e", 0.3086, 0.5377, 0.4305], ["H", "4e", 0.3272, 0.1744, 0.5751], ["H", "4e", 0.3257, 0.2145, 0.9041], ["H", "4e", 0.4961, 0.1639, 0.3048], ["P", "4e", 0.0582, 0.5672, 0.0652], ["P", "4e", 0.4887, 0.0489, 0.8517], ["O", "4e", 0.0196, 0.7043, 0.1471], ["O", "4e", 0.1087, 0.6074, 0.8819], ["O", "4e", 0.1224, 0.0266, 0.7052], ["O", "4e", 0.2566, 0.5859, 0.4754], ["O", "4e", 0.2881, 0.2126, 0.4582], ["O", "4e", 0.3863, 0.0622, 0.7855], ["O", "4e", 0.4567, 0.6895, 0.6455], ["O", "4e", 0.4658, 0.0635, 0.2798]], "relaxed_in": "r²SCAN", "starting_structure": "a calculated one from the Materials Project"}, "ground_state": {"method": "r²SCAN", "program": "dft", "energy_above_hull_meV_per_atom": 56, "magnetic_order": "none"}, "notes_on_the_results": {"notes": ["The DFT code has no result, since this run didn't finish."]}, "run_times": {"this_calculation": ["r²SCAN single point with Bader charges, stopped by an error, 3 runs (72 atoms, 48 k-points): 3.0 to 6.2 min each on 16 vCPUs (AMD EPYC), summing to 13 min."]}}